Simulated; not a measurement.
{"formula": "Ag2MgScF7", "space_group": "Imm2", "property": "surface energy and band edges", "of": {"face": "(1 1 0)", "terminations": ["F, with F at 0.41 Å, F at 0.91 Å, F at 1.02 Å and Ag at 1.43 Å beneath it as cut", "F, with F at 0.51 Å, F at 0.62 Å and Ag at 1.03 Å beneath it as cut"]}, "method": {"name": "r²SCAN on a slab", "program": "dft"}, "notes": ["The cut breaks 8.0 Ag–F (2.48 to 2.55 Å), 4.0 Sc–F (2.01 Å) and 2.0 Mg–F (1.96 Å) bonds per nm², besides 2.0 Ag–F (2.82 Å) contacts, for the two new faces together.", "The slab's two sides differ, so its energy and stress are their means, and any pair of numbers is in the order of the terminations.", "The slab is bare and stoichiometric. A learned potential (PET-OMat) chose its cut.", "The remaining notes are on the crystal's structure and ground state.", "r²SCAN puts Cu's and Ag's filled d levels too high, so such a compound's gap is typically 1 to 2 eV too narrow, and can close."], "caution": "Some of these results are doubtful; see the notes after them.", "values": {"mean_surface_energy_J_per_m2": null, "ionisation_energy_eV": null, "electron_affinity_eV": null}, "structure": {"cell": {"a": 7.408, "b": 10.487, "c": 7.779}, "sites": [["Ag", "4c", 0.2431, 0, 0], ["Ag", "4d", 0, 0.2632, 0.2132], ["Mg", "4c", 0.2483, 0, 0.4644], ["Sc", "4d", 0, 0.2482, 0.7166], ["F", "2a", 0, 0, 0.3841], ["F", "2b", 0, 0.5, 0.0402], ["F", "4d", 0, 0.1535, 0.9452], ["F", "4d", 0, 0.349, 0.4921], ["F", "8e", 0.1983, 0.1325, 0.6393], ["F", "8e", 0.1995, 0.3674, 0.7884]], "relaxed_in": "r²SCAN", "starting_structure": "a calculated one from the Materials Cloud three-dimensional crystals database, as copied in the data set Massive Atomic Diversity", "slab": {"atoms": 66, "thickness_A": 18.2, "surface_cell": {"a": 7.51, "b": 7.51, "gamma": 117.6}}}, "ground_state": {"method": "r²SCAN", "program": "dft", "energy_above_hull_meV_per_atom": 8, "magnetic_order": "none"}, "notes_on_the_results": {"notes": ["As cut, the slab has an electric field inside, from a polar cut or from charge that passes between its sides, and it wasn't relaxed. Another termination of this face needn't have one. Such a field tilts a slab's levels, and makes its energy depend on its thickness. So its figures are unreliable, and none is given as a value."], "on_the_method": {"known_error": "None applies, since it gives no value."}}, "run_times": {"this_property": ["The learned potential PET-OMat, first guess at the structure, which DFT may not use (22 atoms): 15 s on 4 vCPUs (AMD EPYC).", "The learned potential PET-OMat, screening and relaxations of candidate slabs, 5 runs (at most 128 atoms): from 2.6 min (1 face) to 15 min (12 faces) on 16 vCPUs (AMD EPYC), summing to 32 min.", "r²SCAN single point, 29 runs: from 15 s (44 atoms, 24 k-points) to 10 min (154 atoms, 32 k-points, cell with vacuum) on 16 vCPUs (AMD EPYC), summing to 56 min.", "r²SCAN single point, 6 runs (22 atoms): from 19 s (36 k-points) to 42 s (90 k-points) on 4 vCPUs (AMD EPYC), summing to 2.6 min.", "r²SCAN relaxation in a fixed cell, 4 runs (6 k-points, cell with vacuum): from 2.3 min (88 atoms, 12 steps) to 3.9 min (132 atoms, 9 steps) on 16 vCPUs (AMD EPYC), summing to 12 min.", "r²SCAN single point with band energies, 2 runs (132 atoms, 6 k-points, bands at 17 k-points, cell with vacuum): 3.6 to 3.9 min each on 16 vCPUs (AMD EPYC).", "r²SCAN single point with band energies (22 atoms, 3×3×3 k-mesh, bands at 1 k-point): 14 s on 4 vCPUs (AMD EPYC).", "HSE06 single point with band energies (22 atoms, 3×3×3 k-mesh, bands at 1 k-point): 41 s on 16 vCPUs (AMD EPYC).", "Together these used 29 vCPU-hours.", "These runs were for 12 cuts of its faces together."]}}